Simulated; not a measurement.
{"formula": "Mn3Fe2Nb(PO4)6", "space_group": "P1", "property": "Bader charges", "method": {"name": "r²SCAN+U (U = 1.7 eV on Mn and 2.5 eV on Fe), with Bader's analysis of the density", "program": "our DFT code", "known_error": "In our tests on over 100 crystals, our DFT code's and VASP's mean charges of an element differed by 0.01 e in the median, and by about 0.3 e at most, in perchlorates, where our DFT code's match a calculation with all the electrons."}, "notes": ["Sites are numbered by element in the order of the structure's list, and are given only where an element's atoms differ by 0.05 e or more.", "A Bader charge is not an oxidation state: in a salt it's usually smaller, and in an alloy it also counts how the atoms share the space.", "Our own script averages the atoms' charges, and gives any maximum of the density on a bond between two like atoms of a non-metal or metalloid to those atoms.", "The remaining notes are on the crystal's structure and ground state.", "In our tests on oxides, the gap in r²SCAN with a U missed measured ones by 0.5 eV on average, and was about as often too wide as too narrow.", "r²SCAN+U can choose the wrong magnetic order, or give one to a crystal that really has none.", "With a U, an order of the d orbitals can distort a crystal far more than it really does."], "caution": "The crystal's structure or ground state is in some doubt; see the notes after the results.", "values": {"mean_charges_e": {"Mn": 1.98, "Fe": 1.57, "Nb": 2.99, "P": 3.9, "O": -1.48}, "charges_of_unlike_sites_e": {"O1": -1.54, "O2": -1.47, "O3": -1.54, "O4": -1.47, "O5": -1.49, "O6": -1.53, "O7": -1.47, "O8": -1.48, "O9": -1.46, "O10": -1.47, "O11": -1.54, "O12": -1.39, "O13": -1.39, "O14": -1.43, "O15": -1.47, "O16": -1.47, "O17": -1.54, "O18": -1.53, "O19": -1.47, "O20": -1.46, "O21": -1.44, "O22": -1.45, "O23": -1.48, "O24": -1.48}, "mean_basin_volumes_Å3": {"Mn": 7.9, "Fe": 11.8, "Nb": 8.9, "P": 2.8, "O": 15.4}}, "structure": {"cell": {"a": 8.238, "b": 8.514, "c": 8.633, "alpha": 60.82, "beta": 62.09, "gamma": 89.42}, "sites": [["Mn", "1a", 0, 0, 0], ["Mn", "1a", 0.1359, 0.6974, 0.5899], ["Mn", "1a", 0.5053, 0.4986, 0.9981], ["Fe", "1a", 0.0858, 0.378, 0.2552], ["Fe", "1a", 0.5721, 0.851, 0.2904], ["Nb", "1a", 0.6398, 0.211, 0.5767], ["P", "1a", 0.2921, 0.3951, 0.504], ["P", "1a", 0.317, 0.8092, 0.788], ["P", "1a", 0.3285, 0.1098, 0.074], ["P", "1a", 0.8146, 0.8793, 0.8067], ["P", "1a", 0.8187, 0.6064, 0.501], ["P", "1a", 0.8256, 0.3082, 0.0838], ["O", "1a", 0.0029, 0.4599, 0.8916], ["O", "1a", 0.0135, 0.6678, 0.4638], ["O", "1a", 0.126, 0.247, 0.7119], ["O", "1a", 0.1401, 0.0397, 0.107], ["O", "1a", 0.1425, 0.855, 0.9058], ["O", "1a", 0.2742, 0.4175, 0.3264], ["O", "1a", 0.3131, 0.6186, 0.9536], ["O", "1a", 0.3152, 0.2786, 0.0975], ["O", "1a", 0.3303, 0.5883, 0.4761], ["O", "1a", 0.3325, 0.7979, 0.6092], ["O", "1a", 0.3804, 0.962, 0.2192], ["O", "1a", 0.4829, 0.3412, 0.48], ["O", "1a", 0.4908, 0.1789, 0.8432], ["O", "1a", 0.4994, 0.9677, 0.6732], ["O", "1a", 0.6303, 0.7305, 0.923], ["O", "1a", 0.6368, 0.351, 0.117], ["O", "1a", 0.6545, 0.5326, 0.7176], ["O", "1a", 0.7833, 0.7581, 0.338], ["O", "1a", 0.8072, 0.1153, 0.1086], ["O", "1a", 0.8084, 0.9013, 0.9765], ["O", "1a", 0.8153, 0.0748, 0.6454], ["O", "1a", 0.8344, 0.4402, 0.4615], ["O", "1a", 0.8384, 0.2758, 0.2761], ["O", "1a", 0.9925, 0.8439, 0.6769]], "relaxed_in": "r²SCAN+U (U = 1.7 eV on Mn and 2.5 eV on Fe)", "starting_structure": "a calculated one from the Materials Project"}, "ground_state": {"method": "r²SCAN+U", "program": "our DFT code", "energy_above_hull_meV_per_atom": 65, "magnetic_order": "antiferromagnetic"}, "notes_on_the_results": {"notes": ["The remaining notes are on the crystal's structure and ground state.", "The crystal's relaxation began in space group R3 with 36 atoms in the primitive cell, and didn't keep that symmetry."]}, "run_times": {"this_property": ["Our DFT code, r²SCAN+U single point with Bader charges (72 atoms, 72 k-points, spin-polarised): 9.1 min on 32 vCPUs (AMD EPYC)."]}}